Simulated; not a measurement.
{"formula": "Ca5(BO3)3F", "space_group": "Cm", "property": "relaxed structure and ground state", "method": {"name": "rVV10", "program": "VASP 6.6.1", "in_general": "The crystal is relaxed with density functional theory in VASP, a plane-wave PAW code, using rVV10, a nonlocal van der Waals functional, with spin. DFT starts from a learned potential's guess (PET-MAD or PET-OMat) where that lies near the starting structure, and from the starting structure too where the guess goes far. A few collinear magnetic orders are tried wherever a moment survives, and the relaxation keeps the starting symmetry unless such an order lowers it. All this is at 0 K, for perfectly ordered crystals, without zero-point energy, spin–orbit coupling or a Hubbard U. VASP gives the energies, forces and stresses, and our own optimiser moves the atoms and the cell, with the stress corrected for the finite cutoff."}, "values": {"volume_Å3_per_atom": 12.74, "density_g_per_cm3": 2.87, "formation_energy_eV_per_atom": -3.188, "band_gap_eV": 4.04, "least_direct_gap_eV": 4.04, "magnetic_order": "none"}, "structure": {"cell": {"a": 8.163, "b": 16.145, "c": 3.542, "beta": 100.65}, "sites": [["Ca", "2a", 0, 0, 0], ["Ca", "4b", 0.1125, 0.3824, 0.2943], ["Ca", "4b", 0.2359, 0.1782, 0.6373], ["B", "2a", 0.3543, 0, 0.6762], ["B", "4b", 0.42, 0.3042, 0.0503], ["O", "2a", 0.1821, 0, 0.5862], ["O", "4b", 0.0578, 0.145, 0.0616], ["O", "4b", 0.2643, 0.3274, 0.848], ["O", "4b", 0.4325, 0.2281, 0.2372], ["O", "4b", 0.4416, 0.0743, 0.7224], ["F", "2a", 0.7951, 0, 0.3932]], "relaxed_in": "rVV10", "starting_structure": "a measured one from the Crystallography Open Database", "before_relaxation": {"space_group": "Cm", "cell": {"a": 8.129, "b": 16.051, "c": 3.539, "beta": 100.94}, "sites": [["Ca", "2a", 0, 0, 0], ["Ca", "4b", 0.1125, 0.3825, 0.2958], ["Ca", "4b", 0.2343, 0.1782, 0.6337], ["B", "2a", 0.3556, 0, 0.674], ["B", "4b", 0.42, 0.3043, 0.047], ["O", "2a", 0.1826, 0, 0.581], ["O", "4b", 0.0566, 0.1439, 0.055], ["O", "4b", 0.263, 0.3278, 0.843], ["O", "4b", 0.4359, 0.2293, 0.235], ["O", "4b", 0.444, 0.0737, 0.722], ["F", "2a", 0.7952, 0, 0.388]]}}, "measured": ["Measured at an unlisted temperature: a = 8.129 Å, b = 16.051 Å, c = 3.539 Å and β = 100.94° (Acta Crystallographica C 45, 1861, 1989; COD 2018872). The relaxed volume is 1.2% larger. In the measured cell, the relaxed fractional coordinates put every atom within 0.04 Å of its measured place."], "notes_on_the_results": {"notes": ["Relaxed Ca₅(BO₃)₃F: space group Cm, 18 atoms in the primitive cell, 12.74 Å³ per atom, 2.87 g/cm³", "Neighbours: Ca1 has 4 O (1 at 2.27, 1 at 2.32 and 2 at 2.39 Å) and 2 F at 2.37 and 2.47 Å [CaO₄F₂ octahedron, angles 81 to 101°]. Ca2 has 5 O (2 at 2.30, 1 at 2.34 and 2 at 2.35 Å) and 1 F at 2.40 Å [CaO₅F octahedron, angles 81 to 99°]. Ca3 has 8 O (6 at 2.34 to 2.55 and 2 at 2.91 to 3.02 Å). B1 and B2 have 3 O at 1.38 to 1.39 Å. O1 has 1 B at 1.38 Å and 4 Ca (1 at 2.27, 1 at 2.32 and 2 at 2.91 Å). O2, O3 and O5 have 1 B at 1.39 Å and 3 Ca at 2.30 to 2.52 Å. O4 has 1 B at 1.39 Å and 4 Ca (3 at 2.30 to 2.55 and 1 at 3.02 Å). F has 4 Ca (1 at 2.37, 2 at 2.40 and 1 at 2.47 Å). The shortest Ca–B distance is 2.78 Å and Ca–Ca 3.54 Å.", "Formation energy: −3.188 eV per atom, from fcc Ca (space group Fm-3m), α-rhombohedral B (space group R-3m), O₂ molecules and F₂ molecules.", "Magnetism: no moments survive from a start with parallel spins.", "Band gap (rVV10): 4.04 eV, direct, at Γ."]}, "run_times": {"this_calculation": ["VASP, rVV10 single point, 2 runs (18 atoms): 61 s (20 k-points, spin-polarised, light settings) and 1.8 min (84 k-points) on 32 vCPUs (Intel Xeon).", "The learned potential PET-OMat, finite-difference Hessian to precondition DFT's relaxation (18 atoms): 13 s on 4 vCPUs (AMD EPYC).", "VASP, rVV10 relaxation (18 atoms, 20 k-points, 3 steps): 2.0 min on 32 vCPUs (Intel Xeon).", "VASP, rVV10 single point with band energies (18 atoms, 48 k-points, bands at 109 k-points): 2.6 min on 32 vCPUs (AMD EPYC).", "Together these used 4.0 vCPU-hours."]}}